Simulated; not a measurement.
{"formula": "K2AgVS4", "space_group": "Fddd", "property": "relaxed structure and ground state", "method": {"name": "vdW-DF3-opt2", "program": "VASP 6.6.1", "in_general": "The crystal is relaxed with density functional theory in VASP, a plane-wave PAW code, using vdW-DF3-opt2, a nonlocal van der Waals functional, with spin. DFT starts from a learned potential's guess (PET-MAD or PET-OMat) where that lies near the starting structure, and from the starting structure too where the guess goes far. A few collinear magnetic orders are tried wherever a moment survives, and the relaxation keeps the starting symmetry unless such an order lowers it. All this is at 0 K, for perfectly ordered crystals, without zero-point energy, spin–orbit coupling or a Hubbard U. VASP gives the energies, forces and stresses, and our own optimiser moves the atoms and the cell, with the stress corrected for the finite cutoff."}, "structure": {"origin_choice": 2, "cell": {"a": 5.745, "b": 12.746, "c": 21.871}, "sites": [["K", "16g", 0.125, 0.125, 0.443], ["Ag", "8a", 0.125, 0.125, 0.125], ["V", "8b", 0.125, 0.125, 0.625], ["S", "32h", 0.0793, 0.2722, 0.9338]], "relaxed_in": "vdW-DF3-opt2", "starting_structure": "a measured one from the Crystallography Open Database", "before_relaxation": {"space_group": "Fddd", "origin_choice": 2, "cell": {"a": 5.807, "b": 12.939, "c": 22.296}, "sites": [["K", "16g", 0.125, 0.125, 0.4442], ["Ag", "8a", 0.125, 0.125, 0.125], ["V", "8b", 0.125, 0.125, 0.625], ["S", "32h", 0.0781, 0.2739, 0.9324]]}}, "values": {"volume_Å3_per_atom": 25.02, "density_g_per_cm3": 3.03, "formation_energy_eV_per_atom": -1.004, "band_gap_eV": 1.27, "least_direct_gap_eV": 1.36, "magnetic_order": "none"}, "measured": ["Measured at an unlisted temperature: a = 5.807 Å, b = 12.939 Å and c = 22.296 Å (Bensch and Dürichen, Chemische Berichte, 1996; COD 1509426). The relaxed volume is 4.4% smaller. In the measured cell, the relaxed fractional coordinates put every atom within 0.04 Å of its measured place."], "notes_on_the_results": {"notes": ["Relaxed K₂AgVS₄: space group Fddd, 16 atoms in the primitive cell, 25.02 Å³ per atom, 3.03 g/cm³", "Neighbours: K has 8 S (4 at 3.22, 2 at 3.36 and 2 at 3.66 Å). Ag has 4 S at 2.50 Å and 2 V at 2.87 Å [AgS₄ tetrahedron, angles 94 to 118°]. V has 4 S at 2.18 Å and 2 Ag at 2.87 Å [VS₄ tetrahedron, angles 106 to 115°]. S has 1 V at 2.18 Å, 1 Ag at 2.50 Å (V–S–Ag 75°) and 4 K (2 at 3.22, 1 at 3.36 and 1 at 3.66 Å). The shortest K–Ag distance is 3.80 Å and K–V 3.80 Å.", "Formation energy: −1.004 eV per atom, from bcc K (space group Im-3m), fcc Ag (space group Fm-3m), bcc V (space group Im-3m) and orthorhombic S₈ (space group Fddd).", "Magnetism: no moments survive from a start with parallel spins.", "Band gap (vdW-DF3-opt2): 1.27 eV, indirect, from a point near k = (0.48, 0, 0) to Γ. The least direct gap is 1.36 eV, at a point near k = (0.48, 0, 0). Here k is in the reciprocal axes of the conventional cell."]}, "run_times": {"this_calculation": ["VASP, vdW-DF3-opt2 single point, 2 runs (16 atoms): 57 s (15 k-points, spin-polarised, light settings) and 2.0 min (81 k-points) on 32 vCPUs.", "The learned potential PET-OMat, finite-difference Hessian to precondition DFT's relaxation (16 atoms): 8 s on 4 vCPUs (AMD EPYC).", "VASP, vdW-DF3-opt2 relaxation (16 atoms, 15 k-points, 5 steps): 4.8 min on 32 vCPUs (AMD EPYC).", "VASP, vdW-DF3-opt2 single point with band energies (16 atoms, 32 k-points, bands at 106 k-points): 6.4 min on 32 vCPUs (AMD EPYC).", "Together these used 7.6 vCPU-hours."]}}